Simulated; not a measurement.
{"formula": "MgIn8Ga6", "space_group": "R-3", "property": "orbital make-up of the electronic states", "method": {"name": "r²SCAN, with Löwdin's projections of the states", "program": "our DFT code", "known_error": "In our tests on 61 crystals, our DFT code and VASP agreed within 0.05 eV on a centre and 1 point on a share nine times in ten, but another choice of orbitals often changes a share by 10 to 60% of itself, and typically moves a centre by 0.1 eV, or by 0.3 for an early metal's d and 0.7 for a metal's p."}, "notes": ["Our DFT code projects the states on free atoms' orbitals, made orthogonal by Löwdin's method, and our own script averages over energy, so counts and shares are approximate.", "A shell's centre is the mean energy of the middle 80% of its filled states, over all its element's atoms, and its marks are the means around their 10% and 90% points. Its count includes its share of the bonds, so a formally empty shell has one too.", "Energies are from the Fermi level, and states are counted down to −17 eV. A shell may have gaps between its marks, so its centre is a mean and needn't be a level. Weight in a distant band can pull a mark far out, and the centre too.", "Densities of states are of both spins, and are converged to about 5%, except beside narrow peaks and in dips. Those at the Fermi level are averaged over about 0.1 eV, so beside a steep edge they take in its tail.", "The rest of the states lies in shells that aren't named, such as most elements' outer s, or in no orbital, as between the atoms. Most metals' empty p shells aren't projected on, so their neighbours' counts and shares take in part of that weight.", "These states are calculated without spin–orbit coupling, which would split In 5p."], "caution": "The crystal's structure or ground state is in some doubt; see the notes after the results.", "values": {"filled_shells": {"In 5s": {"electrons_per_atom": 1.1, "centre_eV": -5.09, "lower_mark_eV": -9.0, "upper_mark_eV": -1.4}, "In 5p": {"electrons_per_atom": 1.7, "centre_eV": -3.66, "lower_mark_eV": -8.2, "upper_mark_eV": -0.6}, "Ga 4s": {"electrons_per_atom": 1.3, "centre_eV": -5.82, "lower_mark_eV": -9.1, "upper_mark_eV": -1.7}, "Ga 4p": {"electrons_per_atom": 2.2, "centre_eV": -2.93, "lower_mark_eV": -7.2, "upper_mark_eV": -0.4}}, "states_at_the_fermi_level_per_eV_per_atom": 0.41, "mean_states_per_eV_per_atom_in_ranges_from_the_fermi_level": {"−1.5 to 0 eV": 0.44, "−0.3 to 0 eV": 0.45, "0 to 0.3 eV": 0.38, "0 to 1.5 eV": 0.38}, "shares_at_the_fermi_level_percent": {"Ga 4p": 45, "In 5p": 37, "In 5s": 8, "Ga 4s": 6, "the rest": 4}, "states_at_the_fermi_level_per_eV_per_atom_of_its_element": {"In 5s": 0.065, "In 5p": 0.29, "Ga 4s": 0.061, "Ga 4p": 0.46}}, "structure": {"cell": {"a": 7.559, "c": 21.914}, "sites": [["Mg", "3a", 0, 0, 0], ["In", "6c", 0, 0, 0.3335], ["In", "18f", -0.0019, 0.3342, 0.2084], ["Ga", "18f", 0.0002, 0.6647, 0.9301]], "relaxed_in": "r²SCAN", "starting_structure": "a calculated one from the Alexandria database"}, "ground_state": {"method": "r²SCAN", "program": "our DFT code", "energy_above_hull_meV_per_atom": 93, "magnetic_order": "none"}, "notes_on_the_results": {"notes": ["Within 1.5 eV of the Fermi level the density of states, per eV and atom and averaged over about 0.1 eV, is highest (0.49) at −0.25 eV. Within 1.5 eV of the Fermi level it is lowest (0.32) at the upper end of that range.", "The remaining notes are on the crystal's structure and ground state.", "The crystal's relaxation moved far from the starting structure."]}, "run_times": {"this_property": ["Our DFT code, r²SCAN single point with density of states (15 atoms, 6×6×6 k-mesh, 11×11×11 k-mesh for the density of states): 55 s on 16 vCPUs (Intel Xeon)."]}}